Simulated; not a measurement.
{"series": "Capture at the levels of Co_Hf in monoclinic HfO₂", "what_changes": "the charge", "about": "These values are gathered from the members' own records, and the series may have further members that aren't given here. A pair of members is compared in the methods that have both. The methods disagree on it if two put it in opposite orders, each by more than any stated margin, and it's otherwise too close to tell if one is within that margin. Signs are counted likewise. A percentage is null where the mean size is within the margin. Agreement between methods doesn't show that they're right.", "quantities": [{"quantity": "the level above the valence band, in eV", "methods_and_checks": ["DFT, in supercells of 120 to 224 sites, with the screened hybrid HSE06, r²SCAN with 1/ε∞ of exact exchange (DD-r²SCAN), the middle-range hybrid HISS and plain r²SCAN. Each has its own band edges and its own curves, along the line between the two charges' minima. A small v is a vacancy. HSE06's levels passed their lab check, missing 55 measured ones, mostly in Si, Ge and GaN, by 0.13 eV on average (10% of the gap), while HISS's and r²SCAN's failed it. HSE06's differences within a host missed by 0.14 eV, nearly their own mean size, its only three in oxides were about 0.4 eV too shallow, and no gate oxide or silicon nitride was checked."], "members": [{"member": "(0/-1)", "note": "Its own record has further notes. The search for starts, in HSE06 or r²SCAN, met a state well under its own lowest Co_Hf(0), at this charge or another, in which the host had rearranged further or another defect had formed. That state wasn't taken as a start.", "HSE06": 0.82, "DD-r²SCAN": 1.34, "HISS": 1.39}, {"member": "(-1/-2)", "HSE06": 2.18, "DD-r²SCAN": 2.54, "HISS": 2.42, "r²SCAN": 1.79}], "agreement": {"margin": 0.03, "all methods": {"on_each_member's_sign": {"disagree": 0}, "on_each_pair's_order": {"disagree": 0}}, "DD-r²SCAN against HSE06": {"on_each_member's_sign": {"disagree": 0}, "on_each_pair's_order": {"disagree": 0}, "mean_difference": 0.44, "mean_absolute_difference_as_percent_of_the_mean_size": 29.3, "mean_absolute_difference_in_changes_between_members_as_percent_of_their_mean_size": 11.8}, "HISS against HSE06": {"on_each_member's_sign": {"disagree": 0}, "on_each_pair's_order": {"disagree": 0}, "mean_difference": 0.405, "mean_absolute_difference_as_percent_of_the_mean_size": 27.0, "mean_absolute_difference_in_changes_between_members_as_percent_of_their_mean_size": 24.3}}}, {"quantity": "the mean of the two charges' relaxation energies, in eV", "methods_and_checks": ["DFT, in supercells of 120 to 224 sites, with the screened hybrid HSE06, r²SCAN with 1/ε∞ of exact exchange (DD-r²SCAN), the middle-range hybrid HISS and plain r²SCAN. Each has its own band edges and its own curves, along the line between the two charges' minima. A small v is a vacancy. These missed their lab check: 20 in HSE06, mostly in GaN, were too large by 0.17 eV on average (53% of their mean), as an offset and not a factor, though changes within a host were good to 28%."], "members": [{"member": "(0/-1)", "note": "Its own record has further notes. HSE06's and DD-r²SCAN's rest on an extended curve.", "HSE06": 1.16, "DD-r²SCAN": 1.31, "HISS": 1.43}, {"member": "(-1/-2)", "HSE06": 0.97, "DD-r²SCAN": 1.02, "HISS": 1.08, "r²SCAN": 0.83}], "agreement": {"margin": 0.03, "all methods": {"on_each_member's_sign": {"disagree": 0}, "on_each_pair's_order": {"disagree": 0}}, "DD-r²SCAN against HSE06": {"on_each_member's_sign": {"disagree": 0}, "on_each_pair's_order": {"disagree": 0}, "mean_difference": 0.1, "mean_absolute_difference_as_percent_of_the_mean_size": 9.4, "mean_absolute_difference_in_changes_between_members_as_percent_of_their_mean_size": 52.6}, "HISS against HSE06": {"on_each_member's_sign": {"disagree": 0}, "on_each_pair's_order": {"disagree": 0}, "mean_difference": 0.19, "mean_absolute_difference_as_percent_of_the_mean_size": 17.8, "mean_absolute_difference_in_changes_between_members_as_percent_of_their_mean_size": 84.2}}}, {"quantity": "the classical barrier to capturing a hole, in eV, where the level is in the gap and the curves give one under 2.5", "methods_and_checks": ["DFT, in supercells of 120 to 224 sites, with the screened hybrid HSE06, r²SCAN with 1/ε∞ of exact exchange (DD-r²SCAN), the middle-range hybrid HISS and plain r²SCAN. Each has its own band edges and its own curves, along the line between the two charges' minima. A small v is a vacancy. These missed their lab check: half of 16 in HSE06 were 0.12 to 2.3 eV where the measured activation energy is under 0.09, so a high one doesn't show that the real capture is slow."], "members": [{"member": "(0/-1)", "note": "Its own record has further notes. HSE06's and DD-r²SCAN's rest on an extended curve.", "HSE06": 0.01, "DD-r²SCAN": 0.0, "HISS": 0.0}, {"member": "(-1/-2)", "note": "HSE06's, DD-r²SCAN's, HISS's and r²SCAN's rest on an extended curve."}]}]}